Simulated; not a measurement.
{"formula": "Cs3Pb2(CO3)3I", "space_group": "C2/m", "property": "elastic stiffness", "method": {"name": "r²SCAN, from the stresses under strains of about 1% with the atoms relaxed, at 0 K", "program": "dft", "known_error": "In our tests of r²SCAN on semiconductors and insulators without moments, the bulk modulus was typically 6% from the measured one (167 crystals), and the shear modulus 4%, mostly too high (57)."}, "notes": ["The constants are the independent ones, in Voigt's notation, with x along a and y in the plane of a and b.", "The first three moduli are a polycrystal's, as Hill's means of Reuss's and Voigt's bounds, and they give the sound speeds and the Debye temperature. The hydrostatic bulk modulus is a single crystal's, in the limit of zero pressure. The minimum conductivity is Cahill's estimate of what vibrations alone would carry in the same solid fully disordered, at high temperature, and isn't the crystal's.", "An elastically stable crystal can still have unstable vibrations.", "The values leave out spin–orbit coupling.", "The remaining notes are on the crystal's structure and ground state.", "The gap in r²SCAN is typically 20 to 30% too narrow, by our tests.", "With spin–orbit coupling a gap in r²SCAN is usually too narrow, so it needn't be nearer the real one than the gap without."], "caution": "The crystal's structure or ground state is in some doubt; see the notes after the results.", "values": {"bulk_modulus_GPa": 17.2, "shear_modulus_GPa": 8.0, "young_modulus_GPa": 20.9, "poisson_ratio": 0.3, "elastically_stable": true, "elastic_constants_GPa": {"C11": 19.0, "C12": 13.7, "C13": 9.2, "C22": 51.3, "C23": 11.5, "C33": 31.4, "C44": 6.8, "C55": 6.9, "C66": 7.8, "C15": 0.4, "C25": -0.9, "C35": -5.1, "C46": 0.3}, "density_g_per_cm3": 4.67, "hydrostatic_bulk_modulus_GPa": 15.5, "bulk_modulus_bounds_GPa": [15.5, 18.9], "shear_modulus_bounds_GPa": [7.3, 8.8], "universal_anisotropy_index": 1.2, "bulk_over_shear_modulus": 2.14, "young_moduli_along_x_y_z_GPa": [13.6, 40.5, 22.5], "linear_compressibilities_along_x_y_z_per_TPa": [38.8, 4.66, 21.0], "longitudinal_sound_speed_km_per_s": 2.45, "transverse_sound_speed_km_per_s": 1.31, "mean_sound_speed_km_per_s": 1.47, "debye_temperature_K": 155, "minimum_lattice_thermal_conductivity_W_per_m_K": 0.36}, "structure": {"cell": {"a": 24.953, "b": 5.428, "c": 12.909, "beta": 114.35}, "sites": [["Cs", "4i", 0.0178, 0, 0.1978], ["Cs", "4i", 0.207, 0, 0.8393], ["Cs", "4i", 0.2227, 0, 0.3576], ["Pb", "4i", 0.3956, 0, 0.9621], ["Pb", "4i", 0.4036, 0, 0.5231], ["C", "4i", 0.1458, 0, 0.5417], ["C", "4i", 0.1504, 0, 0.0471], ["C", "4i", 0.362, 0, 0.7121], ["O", "4i", 0.1024, 0, 0.062], ["O", "4i", 0.104, 0, 0.4414], ["O", "4i", 0.3312, 0, 0.7722], ["O", "4i", 0.3336, 0, 0.6028], ["O", "4i", 0.418, 0, 0.7595], ["O", "8j", 0.1669, 0.2055, 0.5927], ["O", "8j", 0.1746, 0.2052, 0.0392], ["I", "4i", 0.4234, 0, 0.2594]], "relaxed_in": "r²SCAN", "starting_structure": "a calculated one from the Materials Cloud three-dimensional crystals database, as copied in the data set Massive Atomic Diversity"}, "ground_state": {"method": "r²SCAN", "program": "dft", "energy_above_hull_meV_per_atom": 0, "magnetic_order": "none"}, "notes_on_the_results": {"notes": ["The remaining notes are on the crystal's structure and ground state.", "The ground state's band edges weren't searched for again with spin–orbit coupling, so its gap with that may be too wide."]}, "run_times": {"this_property": ["r²SCAN relaxation in a fixed cell for the elastic constants, 9 runs (36 atoms, 24 k-points): from 24 s (7 steps) to 84 s (9 steps) on 16 vCPUs, summing to 7.0 min."]}}